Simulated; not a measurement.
{"formula": "Li10Mg4O9", "space_group": "P4_2/nmc", "property": "band gap", "method": {"name": "HSE06, without phonons or spin–orbit coupling, but for the values that name the coupling", "program": "dft", "known_error": "In our tests on four oxides of alkali or alkaline-earth metals to which it gave over 4 eV, HSE06 was 1.0 to 1.7 eV narrower than the measured band gap."}, "notes": ["In hindsight, the tests on four oxides probably overstate HSE06's error by about a fifth, since for Li₂O and CaO they set its indirect gap against a measured one that is probably direct. With its direct gaps for those two, HSE06 is about 0.8 to 1.35 eV too narrow."], "values": {"band_gap_eV": 5.6, "gap_type": "direct", "valence_top_at": "Γ", "conduction_bottom_at": "Γ", "least_direct_gap_eV": 5.6, "band_gap_with_spin_orbit_eV": 5.6}, "structure": {"origin_choice": 2, "cell": {"a": 9.717, "c": 4.61}, "sites": [["Li", "4d", 0.25, 0.25, 0.078], ["Li", "16h", 0.0636, 0.1058, 0.5339], ["Mg", "8g", 0.25, 0.5873, 0.5142], ["O", "2a", 0.75, 0.25, 0.75], ["O", "8f", 0.5789, 0.4211, 0.25], ["O", "8g", 0.25, 0.0906, 0.317]], "relaxed_in": "r²SCAN", "starting_structure": "a calculated one from the Open Quantum Materials Database"}, "ground_state": {"method": "r²SCAN", "program": "dft", "energy_above_hull_meV_per_atom": 44, "band_gap_eV": 4.67, "magnetic_order": "none"}, "notes_on_the_results": {"notes": ["Spin–orbit coupling doesn't change the gap in r²SCAN on this structure, and so is taken not to change HSE06's."]}, "run_times": {"this_property": ["HSE06 single point with band energies (46 atoms, 12 k-points, bands at 3 k-points): 20 s on 16 vCPUs (Intel Xeon).", "r²SCAN+SOC single point with band energies (46 atoms, 24 k-points, with a search for the band edges over many further k-points): 27 s on 16 vCPUs (Intel Xeon).", "Together these used 13 vCPU-minutes.", "Of these, the runs added for a study of the band edges with spin–orbit coupling (methods run: r²SCAN+SOC) used 7.2 vCPU-minutes.", "A calculation may also rest on runs that weren't added for it."]}}